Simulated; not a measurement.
{"formula": "Pb4V2O4(Se2O5)(SeO3)4", "space_group": "Fdd2", "property": "relaxed structure and ground state", "method": {"name": "r²SCAN0", "program": "dft", "in_general": "The crystal is relaxed with density functional theory in a plane-wave PAW code, using r²SCAN0, a hybrid of r²SCAN with a quarter of exact exchange, with spin. DFT starts from a learned potential's guess (PET-MAD or PET-OMat) where that lies near the starting structure, and from the starting structure too where the guess goes far. A few collinear magnetic orders are tried wherever a moment survives, and the relaxation keeps the starting symmetry unless such an order lowers it. All this is at 0 K, for perfectly ordered crystals, without zero-point energy, spin–orbit coupling, a Hubbard U or long-range dispersion forces. Here r²SCAN relaxes each crystal first and searches its magnetic orders. r²SCAN0 then relaxes it again on a coarser k-mesh, and its energy is corrected to the usual mesh by the change that r²SCAN shows between the two. In HSE06, where we tested it, that leaves an error of about 2 meV per atom in an insulator, and up to 20 in a metal. Where both functionals give a crystal no moments and a gap of over 0.15 eV, and r²SCAN shows that the coarser mesh displaces its structure, that is corrected in the same way.", "caveats": ["Here k is in the reciprocal axes of the conventional cell. r²SCAN0 is meant for wide gaps. In our tests, those that it put under 5 eV were 0.8 eV too wide on average.", "Spin–orbit coupling, which is left out, may narrow this gap. In our tests on 186 insulators with lead, pooled over methods from PBE and r²SCAN to hybrids and G₀W₀, it took 0.3 eV off the gap in the median, and up to 1.4."]}, "structure": {"cell": {"a": 12.293, "b": 24.99, "c": 13.045}, "sites": [["Pb", "16b", 0.1065, 0.2092, 0], ["Pb", "16b", 0.1156, 0.1307, 0.7146], ["V", "16b", 0.1115, 0.1324, 0.2568], ["Se", "16b", 0.097, 0.0605, 0.9575], ["Se", "16b", 0.1065, 0.4481, 0.7263], ["Se", "16b", 0.1181, 0.0284, 0.5077], ["O", "8a", 0, 0, 0.447], ["O", "16b", 0.0127, 0.4264, 0.5325], ["O", "16b", 0.0264, 0.4034, 0.7896], ["O", "16b", 0.0481, 0.205, 0.5643], ["O", "16b", 0.0452, 0.0595, 0.839], ["O", "16b", 0.0609, 0.0561, 0.6103], ["O", "16b", 0.0661, 0.1664, 0.1612], ["O", "16b", 0.0719, 0.2247, 0.8044], ["O", "16b", 0.0756, 0.1561, 0.395], ["O", "16b", 0.0729, 0.3302, 0.4665], ["O", "16b", 0.0865, 0.3698, 0.2054]], "relaxed_in": "r²SCAN0", "starting_structure": "a measured one from the Crystallography Open Database", "before_relaxation": {"space_group": "Fdd2", "cell": {"a": 12.215, "b": 25.029, "c": 13.015}, "sites": [["Pb", "16b", 0.1076, 0.2117, 0], ["Pb", "16b", 0.1216, 0.1295, 0.722], ["V", "16b", 0.1074, 0.1321, 0.2568], ["Se", "16b", 0.0979, 0.0598, 0.9608], ["Se", "16b", 0.1096, 0.4501, 0.7256], ["Se", "16b", 0.118, 0.0287, 0.5089], ["O", "8a", 0, 0, 0.4459], ["O", "16b", 0.0154, 0.427, 0.5333], ["O", "16b", 0.0303, 0.4059, 0.7921], ["O", "16b", 0.0435, 0.2107, 0.5601], ["O", "16b", 0.0477, 0.0562, 0.8403], ["O", "16b", 0.0582, 0.0557, 0.6135], ["O", "16b", 0.0593, 0.1678, 0.1602], ["O", "16b", 0.0693, 0.2258, 0.8046], ["O", "16b", 0.0697, 0.1571, 0.3961], ["O", "16b", 0.0772, 0.3317, 0.4604], ["O", "16b", 0.0874, 0.3697, 0.2046]]}}, "values": {"volume_Å3_per_atom": 15.18, "density_g_per_cm3": 5.77, "band_gap_eV": 4.65, "least_direct_gap_eV": 4.67, "magnetic_order": "none"}, "measured": ["Measured at an unlisted temperature: a = 12.215 Å, b = 25.029 Å and c = 13.015 Å (Yeon et al., Inorganic Chemistry, 2011; COD 4327891). The relaxed volume is 0.7% larger. In the measured cell, the relaxed fractional coordinates put every atom within 0.17 Å of its measured place."], "notes_on_the_results": {"notes": ["Relaxed Pb₄V₂O₄(Se₂O₅)(SeO₃)₄: space group Fdd2, 66 atoms in the primitive cell, 15.18 Å³ per atom, 5.77 g/cm³", "Neighbours: Pb1 has 7 O (5 at 2.41 to 2.64 and 2 at 2.99 to 3.02 Å) [2 more O at 3.13 to 3.20 Å]. Pb2 has 7 O at 2.40 to 2.89 Å [1 more O at 3.21 Å]. V has 5 O (2 at 1.61 to 1.62 and 3 at 1.93 to 1.96 Å, the nearest two 110° apart). Se1, Se2 and Se3 have 3 O at 1.65 to 1.80 Å [SeO₃ trigonal pyramid]. O1 has 2 Se at 1.80 Å (128° apart). O2 has 1 Se at 1.70 Å and 1 V at 1.93 Å (Se–O–V 130°). O3 and O9 have 1 Se at 1.70 to 1.71 Å, 1 V at 1.95 to 1.96 Å (Se–O–V 131 to 134°) and 1 Pb at 2.70 to 2.89 Å. O4 and O8 have 1 Se at 1.65 Å and 2 Pb at 2.62 to 2.99 Å. O5 has 1 Se at 1.67 Å and 3 Pb (1 at 2.56, 1 at 2.64 and 1 at 3.02 Å). O6 has 1 Se at 1.66 Å and 1 Pb at 2.40 Å (Se–O–Pb 131°). O7 and O10 have 1 V at 1.61 to 1.62 Å and 1 Pb at 2.41 to 2.45 Å (V–O–Pb 135 to 147°). O11 has 1 Se at 1.69 Å and 2 Pb at 2.41 and 2.49 Å. The shortest Pb–V distance is 3.78 Å and Pb–Pb 3.93 Å.", "DFT ends in this structure both from the starting structure and from a learned potential's guess. Those two relaxations were in r²SCAN, from whose result r²SCAN0 went on.", "Formation energy: −1.324 eV per atom, from fcc Pb (space group Fm-3m), bcc V (space group Im-3m), trigonal Se (space group P3_121) and O₂ molecules.", "Magnetism: no moments.", "r²SCAN had relaxed the crystal to 15.29 Å³ per atom.", "Band gap (r²SCAN0): 4.65 eV, indirect, from Γ to a point near k = (0.67, 0, 0). The least direct gap is 4.67 eV, at Γ. Spin–orbit coupling, which is left out, may narrow this gap. In our tests on 186 insulators with lead, pooled over methods from PBE and r²SCAN to hybrids and G₀W₀, it took 0.3 eV off the gap in the median, and up to 1.4. On this structure r²SCAN's gap is 2.67 eV, and direct. Here k is in the reciprocal axes of the conventional cell. r²SCAN0 is meant for wide gaps. In our tests, those that it put under 5 eV were 0.8 eV too wide on average."]}, "run_times": {"this_calculation": ["The learned potential PET-OMat, first guess at the structure, which DFT may not use (66 atoms): 19 s on 4 vCPUs (Intel Xeon).", "r²SCAN single point, 4 runs (66 atoms): from 41 s to 60 s (both of those: 45 k-points) on 16 vCPUs, summing to 3.4 min.", "r²SCAN single point (66 atoms, 9 k-points): 52 s on 4 vCPUs (Intel Xeon).", "r²SCAN relaxation, 2 runs (66 atoms, 9 k-points): 40 s (9 steps) and 77 s (8 steps) on 16 vCPUs.", "r²SCAN0 relaxation (66 atoms, 9 k-points, 11 steps): 4.3 min on 32 vCPUs (AMD EPYC).", "r²SCAN single point with band energies, 2 runs (66 atoms, 9 k-points): 27 s (bands at 11 k-points) and 92 s (bands at 42 k-points) on 16 vCPUs.", "r²SCAN0 single point (66 atoms, 9 k-points): 51 s on 32 vCPUs (AMD EPYC).", "Together these used 4.8 vCPU-hours."]}}